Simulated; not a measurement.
{"formula": "MgH2Se2O8", "space_group": "P2_1/c", "property": "surface energy and band edges", "of": {"face": "(0 0 1)", "termination": "half a plane of Mg, with O at 0.30 Å beneath it as cut"}, "method": {"name": "r²SCAN on a slab, with HSE06 for the band edges that are marked so", "program": "dft", "known_error": "In our tests on ten faces, ionisation energies were on average 0.4 eV off in HSE06 and 0.8 in r²SCAN, and up to 1.1 and 1.7 too low (MgO), and seven faces' affinities 0.3 and 0.4 eV off on average, and up to 0.9 and 1.2; the surface energy is untested."}, "notes": ["The band edges are the crystal's own, and leave out the face's states in the gap.", "The cut leaves half of one plane on each side, and a face that ends in a whole plane can have very different values.", "The cut breaks 6.8 Mg–O (2.06 to 2.10 Å) bonds per nm², for the two new faces together.", "The slab is bare and stoichiometric. A learned potential (PET-OMat) chose its cut and starting positions, from which r²SCAN relaxed it, with its middle held. A reconstruction may have been missed.", "The remaining notes are on the crystal's structure and ground state.", "The gap in r²SCAN is typically 20 to 30% too narrow, by our tests."], "caution": "Some of these results are doubtful; see the notes after them.", "structure": {"cell": {"a": 5.096, "b": 8.629, "c": 8.284, "beta": 118.62}, "sites": [["Mg", "2a", 0, 0, 0], ["H", "4e", 0.4318, 0.0111, 0.6408], ["Se", "4e", 0.3322, 0.6819, 0.2806], ["O", "4e", 0.0505, 0.6295, 0.3068], ["O", "4e", 0.3067, 0.6366, 0.7183], ["O", "4e", 0.3118, 0.5856, 0.0928], ["O", "4e", 0.3458, 0.1468, 0.0419]], "relaxed_in": "r²SCAN", "starting_structure": "a measured one from the Crystallography Open Database", "slab": {"atoms": 156, "thickness_A": 21.8, "surface_cell": {"a": 8.63, "b": 10.19, "gamma": 90.0}}}, "values": {"surface_energy_J_per_m2": 0.43, "ionisation_energy_eV": 9.17, "electron_affinity_eV": 4.76, "ionisation_energy_hse06_eV": 10.1, "electron_affinity_hse06_eV": 4.34, "gap_at_face_eV": 3.79, "filled_surface_states_above_valence_top_eV": 0.63, "tensile_surface_stress_averaged_over_directions_N_per_m": -0.4, "outer_atoms_move_out_from_slab_middle_A": {"Mg": -1.23}}, "ground_state": {"method": "r²SCAN", "program": "dft", "energy_above_hull_meV_per_atom": 9, "magnetic_order": "none"}, "notes_on_the_results": {"notes": ["Relaxing moves H atoms by up to 1.7 Å, so the values are of a face that has rearranged, and may no longer end as it was cut.", "Another cut of this face gives 0.37 J/m²."]}, "run_times": {"this_property": ["The learned potential PET-OMat, first guess at the structure, which DFT may not use (26 atoms): 15 s on 4 vCPUs (AMD EPYC).", "The learned potential PET-OMat, screening and relaxations of candidate slabs, 3 runs (at most 128 atoms): from 2.8 min (1 face) to 11 min (13 faces) on 16 vCPUs, summing to 19 min.", "r²SCAN relaxation in a fixed cell, 8 runs (cell with vacuum): from 32 s (52 atoms, 8 k-points, 9 steps) to 1.7 min (156 atoms, 4 k-points, 10 steps) on 16 vCPUs (AMD EPYC), summing to 7.2 min.", "r²SCAN single point, 12 runs: from 12 s (52 atoms, 24 k-points) to 56 s (156 atoms, 6 k-points, cell with vacuum) on 16 vCPUs (AMD EPYC), summing to 4.9 min.", "r²SCAN single point, 4 runs: from 13 s (26 atoms, 36 k-points) to 36 s (52 atoms, 6 k-points, cell with vacuum) on 4 vCPUs (AMD EPYC), summing to 89 s.", "r²SCAN single point with band energies, 4 runs (cell with vacuum): from 60 s (78 atoms, 8 k-points, bands at 22 k-points) to 3.1 min (156 atoms, 6 k-points, bands at 17 k-points) on 16 vCPUs, summing to 6.5 min.", "r²SCAN single point with band energies, 2 runs (26 atoms, bands at 1 k-point): 12 s (20 k-points) and 12 s (24 k-points) on 4 vCPUs (AMD EPYC).", "HSE06 single point, 5 runs: from 15 s (26 atoms, 20 k-points) to 2.9 min (104 atoms, 4 k-points, cell with vacuum) on 16 vCPUs (AMD EPYC), summing to 6.8 min.", "Together these used 12 vCPU-hours.", "These runs were for 4 cuts of its faces together."]}}